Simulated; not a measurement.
{"material": "amorphous SiO₂/largely crystalline HfO₂ with an oxide layer of 50% Pm and 50% Zr, at 3.6×10¹⁴ cations/cm²", "family": "thinner and thicker dipole layers between amorphous silica and largely crystalline hafnia", "design": {"dopant": "Pm", "codopant": "Zr", "share": 50, "cations": 4}, "added_cations_1e14_per_cm2": {"Pm": 1.81, "Zr": 1.81}, "method": "Learned potentials made this structure. NEP89 quenched the two films, and PET-MAD relaxed them, and then, with every mass set to 25 u, melted the middle of the stack at 5000 K, held it at 3200 K for 4.5 ps, cooled it to 1400 K in 9 ps and then to 100 K, and relaxed it. r²SCAN in our DFT code at 500 eV (PAW, Γ point, dipole correction) then relaxed it for up to 12 steps, towards 0.12 eV/Å. Atoms tagged 0 stayed where the potentials put them, and those tagged 2 moved as one body. The undoped stacks' and crystalline oxides' values were calculated beforehand in our DFT code, with the same PAW files. A threshold shift is the vacuum step of a blank, which is the same stack with a layer of HfO₂, less this stack's. The learned potential is poor for open 4f shells, so it melted La in place of Pm, and only the DFT relaxation tells the two apart. There Pm is trivalent, with its 4f electrons held in the core, so their levels are left out of the gap. The blank's layer has as many cations as this one. What HSE06 adds to the blank is taken from a blank with eight. No cell was tested for whether bonds still join the silica to the hafnia.", "check_against_measurements": "At this dose the method failed its check. With La, Al and Y, mean shifts from the blank were 0.165 V off, where predicting no shift gives 0.166, though the three came out in the measured order. From the stack with no layer, which wasn't the check's zero, they were 0.05 V off. The measured values were interpolated or scaled from other doses, and the other elements and quantities are unchecked at this one. No measured shift was compared for Pm. No measured shift was compared for Zr.", "limits": "There is no silicon channel, gate metal or fixed charge, and the layer was put at the interface by hand. The potentials have no explicit long-range electrostatics. PET-MAD's energies favour large dipoles more than r²SCAN's do, so it probably exaggerates differences between layers. The slab's free faces can set its gap. The melt's height is fixed by an assumed volume for each oxide, which the added thickness mostly repeats.", "note": "This is one small glass. Its step scatters from glass to glass by 0.6 to 1.2 V, depending on the layer, so only the mean of many is a prediction. A state's shares are as our DFT code divides it among the atoms, and another division would give other shares.", "caution": "Some of these results are doubtful; see the notes after them.", "zero_of_the_shifts": "The blank only adds HfO₂ to HfO₂, which should shift nothing, yet its vacuum step lies 0.21 ± 0.05 V from that of the stack with no layer, for an unknown cause. So the zero of these shifts is unsure by about that much, and those from the blank were mostly more negative than the measured ones.", "threshold_shift_of_all_cells_V": {"mean": -0.258, "standard_error": 0.069, "cells": 127, "mean_from_the_stack_with_no_layer": -0.045}, "r2SCAN": {"vacuum_step_hafnia_less_silica_eV": 0.91, "slab_gap_eV": 3.03, "highest_filled_state_shares": {"O": 0.94, "Si": 0.0, "Hf": 0.05, "Zr": 0.0, "Pm": 0.0}, "lowest_empty_state_shares": {"O": 0.69, "Si": 0.31, "Hf": 0.0, "Zr": 0.0, "Pm": 0.0}, "threshold_shift_V": -2.223, "largest_force_left_eV_per_angstrom": 0.063, "dopants": {"Pm": {"effective_coordination_number": 5.22, "oxygen_bond_angstrom": 2.38, "share_of_its_oxygens_on_Si": 0.0, "share_of_its_oxygens_on_Hf": 1.0}, "Zr": {"effective_coordination_number": 5.77, "oxygen_bond_angstrom": 2.116, "share_of_its_oxygens_on_Si": 0.17, "share_of_its_oxygens_on_Hf": 0.83}}, "Si_O_Si_bridges": 45, "oxygens_on_one_Si": 5, "O_O_bonds": 0}, "structure_from_the_learned_potentials": {"cell_angstrom": [10.5, 10.5, 28.0], "elements": "O Si O Si O O O Si Si Si Si O O O O O O O Si O O O O O O O O Si Si O O O Si Si Si Si O O O O O Si O Si Si O O Si O O O Si Si Si O O Si O O O O O O O O O O Si Si O O Si O O O O Hf O Hf O Hf O O O O O O O Hf O O O O Hf O Hf Hf Hf Hf Hf O O O O O O O O Hf Hf O O O O O O O O Hf Hf O O Hf O Hf O O Hf O Hf O Hf O O Hf O Hf O Hf Hf O Hf O O O O O Zr Pm O O Pm O Zr O", "tags": "11100011011101111000110011011101001011001111000111100000000100000100000112211211111112122112122122112222121111211122211212222222211211212212112211111111111", "positions_angstrom": [[5.807, 6.526, 11.388], [3.317, 1.848, 12.191], [6.793, 2.183, 10.323], [8.991, 2.382, 6.442], [5.299, 9.043, 7.341], [9.316, 6.219, 5.356], [3.049, 6.384, 18.47], [9.456, 9.936, 11.014], [4.609, 7.704, 7.924], [0.594, 5.0, 10.464], [6.43, 2.37, 11.915], [0.09, 0.028, 12.026], [9.418, 9.768, 7.704], [5.598, 2.378, 15.491], [7.232, 5.177, 9.856], [1.162, 6.443, 10.925], [4.121, 5.251, 9.784], [3.86, 3.095, 8.229], [1.38, 1.75, 6.801], [6.755, 5.609, 5.349], [0.737, 5.348, 16.344], [4.503, 7.796, 9.517], [10.026, 8.776, 5.355], [5.055, 3.831, 6.09], [6.318, 3.992, 12.109], [8.847, 0.657, 10.03], [8.08, 2.36, 7.796], [4.418, 6.637, 10.645], [1.402, 4.09, 13.148], [4.02, 5.425, 16.31], [10.437, 7.407, 7.554], [8.364, 9.12, 11.839], [5.292, 5.45, 6.022], [2.692, 6.386, 6.373], [3.069, 1.452, 9.164], [8.342, 5.941, 8.982], [3.453, 7.019, 11.853], [9.766, 5.375, 9.627], [0.071, 2.704, 6.714], [8.96, 0.892, 5.738], [1.759, 4.193, 9.587], [1.316, 10.02, 12.996], [0.438, 4.069, 11.805], [1.889, 6.931, 12.293], [9.948, 10.167, 6.205], [8.339, 5.241, 7.541], [8.464, 3.611, 5.523], [7.679, 1.397, 9.166], [1.266, 10.244, 14.572], [1.507, 8.438, 12.658], [2.782, 3.226, 12.805], [4.161, 2.634, 6.707], [5.199, 0.071, 7.856], [8.218, 5.172, 5.922], [0.951, 0.298, 6.203], [2.693, 2.35, 6.036], [10.4, 7.28, 5.923], [2.547, 5.174, 7.466], [3.906, 0.121, 8.834], [10.212, 8.904, 9.949], [8.208, 7.57, 8.823], [5.4, 6.366, 7.389], [3.919, 6.022, 5.339], [6.625, 0.3, 8.564], [1.715, 1.569, 8.364], [3.185, 2.075, 10.567], [4.995, 1.237, 6.73], [9.597, 8.398, 8.553], [3.162, 4.442, 8.794], [3.12, 7.67, 7.267], [1.366, 6.71, 5.521], [6.932, 5.371, 11.445], [3.974, 0.776, 17.451], [1.868, 9.787, 22.657], [1.869, 6.289, 22.661], [8.24, 5.202, 15.997], [4.334, 4.749, 18.27], [1.867, 2.786, 22.657], [7.236, 8.936, 17.223], [0.189, 6.356, 19.074], [2.602, 10.177, 16.113], [5.57, 6.308, 18.996], [6.166, 4.052, 17.461], [6.032, 6.723, 14.063], [8.43, 7.28, 17.799], [4.274, 4.539, 20.648], [8.816, 9.907, 17.934], [9.523, 4.545, 20.646], [3.019, 8.038, 22.233], [2.965, 7.824, 15.081], [0.476, 9.967, 19.083], [9.527, 8.037, 20.648], [0.457, 7.901, 16.702], [3.016, 1.037, 22.23], [6.794, 1.04, 20.844], [9.47, 6.778, 15.78], [0.433, 9.787, 21.128], [5.684, 6.289, 21.132], [4.436, 8.01, 18.552], [10.128, 8.163, 18.545], [9.52, 1.044, 20.645], [1.548, 4.539, 20.843], [9.56, 9.791, 22.596], [9.558, 2.792, 22.597], [5.413, 8.02, 16.675], [9.561, 6.289, 22.603], [2.594, 0.458, 12.477], [2.65, 3.529, 17.713], [6.031, 0.67, 14.427], [2.26, 6.71, 16.632], [6.798, 4.54, 20.842], [1.776, 5.684, 13.356], [0.671, 2.467, 19.081], [7.273, 1.653, 13.063], [4.27, 1.038, 20.647], [7.12, 6.288, 22.66], [4.31, 9.79, 22.605], [9.654, 2.804, 17.05], [2.758, 1.778, 18.683], [8.265, 1.039, 22.229], [5.863, 9.45, 18.867], [4.31, 6.286, 22.601], [8.27, 8.038, 22.232], [1.553, 8.038, 20.841], [3.016, 4.536, 22.231], [7.117, 2.791, 22.658], [6.8, 8.037, 20.843], [5.68, 2.79, 21.131], [7.119, 9.788, 22.658], [9.611, 1.2, 18.466], [4.213, 10.273, 14.894], [5.681, 9.788, 21.132], [7.716, 2.032, 18.486], [6.748, 0.219, 16.257], [0.431, 2.789, 21.128], [9.659, 7.188, 13.912], [8.268, 4.539, 22.231], [1.545, 1.038, 20.841], [0.935, 3.302, 16.46], [0.433, 6.29, 21.132], [7.966, 8.212, 15.438], [4.892, 8.17, 14.769], [4.275, 8.044, 20.65], [4.307, 2.788, 22.6], [4.934, 1.72, 12.406], [4.716, 2.729, 18.973], [2.843, 8.733, 17.513], [7.84, 7.8, 13.314], [8.38, 4.625, 18.27], [8.091, 5.98, 12.311], [6.256, 9.304, 13.672], [6.08, 4.696, 15.181], [1.541, 1.244, 16.957], [5.932, 1.87, 17.468], [0.864, 3.359, 14.461]]}, "structure_after_r2SCAN": {"cell_angstrom": [10.5, 10.5, 28.0], "elements": "O Si O Si O O O Si Si Si Si O O O O O O O Si O O O O O O O O Si Si O O O Si Si Si Si O O O O O Si O Si Si O O Si O O O Si Si Si O O Si O O O O O O O O O O Si Si O O Si O O O O Hf O Hf O Hf O O O O O O O Hf O O O O Hf O Hf Hf Hf Hf Hf O O O O O O O O Hf Hf O O O O O O O O Hf Hf O O Hf O Hf O O Hf O Hf O Hf O O Hf O Hf O Hf Hf O Hf O O O O O Zr Pm O O Pm O Zr O", "tags": "11100011011101111000110011011101001011001111000111100000000100000100000112211211111112122112122122112222121111211122211212222222211211212212112211111111111", "positions_angstrom": [[5.793, 6.556, 11.37], [3.383, 1.956, 12.138], [6.789, 2.265, 10.255], [8.991, 2.382, 6.442], [5.299, 9.043, 7.341], [9.316, 6.219, 5.356], [3.31, 6.733, 18.303], [9.52, 10.05, 10.941], [4.609, 7.704, 7.924], [0.593, 5.05, 10.458], [6.504, 2.488, 11.857], [0.175, 0.164, 11.906], [9.418, 9.768, 7.704], [5.78, 2.674, 15.312], [7.209, 5.205, 9.83], [1.142, 6.513, 10.875], [4.131, 5.261, 9.761], [3.86, 3.095, 8.229], [1.38, 1.75, 6.801], [6.755, 5.609, 5.349], [0.905, 5.68, 16.184], [4.511, 7.811, 9.503], [10.026, 8.776, 5.355], [5.055, 3.831, 6.09], [6.44, 4.1, 12.121], [8.905, 0.752, 9.948], [8.08, 2.36, 7.796], [4.412, 6.65, 10.628], [1.422, 4.188, 13.124], [4.288, 5.761, 16.135], [10.437, 7.407, 7.554], [8.384, 9.288, 11.733], [5.292, 5.45, 6.022], [2.692, 6.386, 6.373], [3.074, 1.456, 9.166], [8.342, 5.941, 8.982], [3.434, 7.069, 11.794], [9.768, 5.376, 9.597], [0.071, 2.704, 6.714], [8.96, 0.892, 5.738], [1.75, 4.228, 9.575], [1.392, 10.149, 12.889], [0.436, 4.134, 11.798], [1.87, 7.032, 12.241], [9.948, 10.167, 6.205], [8.339, 5.241, 7.541], [8.464, 3.611, 5.523], [7.671, 1.427, 9.151], [1.355, 10.454, 14.444], [1.549, 8.569, 12.537], [2.787, 3.307, 12.743], [4.161, 2.634, 6.707], [5.199, 0.071, 7.856], [8.218, 5.172, 5.922], [0.951, 0.298, 6.203], [2.693, 2.35, 6.036], [10.4, 7.28, 5.923], [2.547, 5.174, 7.466], [3.906, 0.121, 8.834], [10.243, 8.952, 9.911], [8.208, 7.57, 8.823], [5.4, 6.366, 7.389], [3.919, 6.022, 5.339], [6.625, 0.3, 8.564], [1.715, 1.569, 8.364], [3.275, 2.183, 10.506], [4.995, 1.237, 6.73], [9.597, 8.398, 8.553], [3.162, 4.442, 8.794], [3.12, 7.67, 7.267], [1.366, 6.71, 5.521], [6.986, 5.483, 11.425], [4.141, 1.098, 17.299], [2.117, 10.185, 22.441], [2.118, 6.687, 22.446], [8.381, 5.542, 15.874], [4.565, 5.104, 18.095], [2.115, 3.185, 22.442], [7.46, 9.241, 17.079], [0.554, 6.791, 18.839], [2.708, 10.499, 15.988], [5.824, 6.687, 18.785], [6.383, 4.368, 17.304], [6.184, 6.933, 13.962], [8.656, 7.606, 17.673], [4.522, 4.938, 20.432], [9.04, 10.278, 17.689], [9.771, 4.943, 20.431], [3.268, 8.436, 22.017], [3.073, 8.03, 14.906], [0.703, 10.369, 18.864], [9.775, 8.435, 20.432], [0.647, 8.264, 16.482], [3.264, 1.436, 22.014], [7.043, 1.438, 20.629], [9.671, 7.055, 15.639], [0.682, 10.185, 20.912], [5.932, 6.687, 20.916], [4.651, 8.368, 18.365], [10.358, 8.546, 18.346], [9.768, 1.442, 20.429], [1.797, 4.938, 20.627], [9.808, 10.189, 22.38], [9.806, 3.19, 22.382], [5.62, 8.361, 16.511], [9.81, 6.687, 22.388], [2.696, 0.529, 12.325], [2.874, 3.902, 17.577], [6.141, 0.882, 14.33], [2.4, 7.037, 16.531], [7.047, 4.939, 20.626], [1.795, 5.781, 13.291], [0.913, 2.846, 18.841], [7.4, 1.733, 12.916], [4.518, 1.437, 20.432], [7.369, 6.687, 22.445], [4.559, 10.188, 22.39], [9.769, 3.26, 17.017], [2.989, 2.132, 18.545], [8.514, 1.438, 22.014], [6.088, 9.831, 18.667], [4.559, 6.685, 22.385], [8.518, 8.436, 22.016], [1.802, 8.437, 20.626], [3.264, 4.935, 22.016], [7.366, 3.189, 22.443], [7.049, 8.436, 20.628], [5.928, 3.188, 20.916], [7.368, 10.186, 22.442], [9.784, 1.557, 18.304], [4.311, 10.519, 14.77], [5.93, 10.186, 20.917], [7.867, 2.356, 18.328], [6.906, 0.511, 16.117], [0.679, 3.188, 20.913], [9.794, 7.378, 13.747], [8.516, 4.938, 22.015], [1.793, 1.436, 20.625], [1.093, 3.647, 16.47], [0.681, 6.688, 20.916], [8.171, 8.507, 15.287], [5.0, 8.37, 14.65], [4.524, 8.443, 20.435], [4.556, 3.187, 22.384], [5.0, 1.89, 12.353], [4.923, 3.087, 18.782], [3.019, 9.054, 17.348], [7.938, 7.993, 13.24], [8.468, 4.941, 18.102], [8.182, 6.179, 12.154], [6.344, 9.504, 13.572], [6.269, 4.967, 15.113], [1.717, 1.61, 16.772], [6.114, 2.17, 17.301], [0.92, 3.523, 14.469]]}, "notes_on_the_results": {"known_limit": "Where our DFT code holds a lanthanide's 4f shell in the core, it uses pslibrary's PAW files with an added f projector. That projector was set by agreement with VASP, so a repeat in VASP isn't wholly independent. "}, "run_times": ["melt and quench of 2 cells with the learned potential PET-MAD, 64 runs (155 atoms): 2,363 to 4,359 s each on 4 vCPUs (AMD EPYC, Intel Xeon).", "r²SCAN relaxation in our DFT code, 127 runs (155 atoms): 109 to 729 s each on 16 vCPUs (AMD EPYC, Intel Xeon).", "HSE06 single point in our DFT code, 4 runs (155 atoms): 402 to 594 s each on 16 vCPUs (AMD EPYC)."]}